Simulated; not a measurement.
{"formula": "Sc5NiAl4", "space_group": "P4/mmm", "property": "plasma frequency and Fermi velocity", "method": {"name": "r²SCAN", "program": "The DFT code and BoltzTraP2 26.3.1", "known_error": "In our tests on 28 metals, its plasma frequencies missed the measured ones by 13% in the median and were mostly too high, most of all in the magnets Fe and FeSn, at 1.7 and 2.6 times the measured."}, "notes": ["BoltzTraP2 interpolated the bands from 1890 irreducible k-points. The sums over the Fermi surface are at 300 K, without spin–orbit coupling. The plasma frequency is Drude's, unscreened. All electrons are taken to have one mean free path λ, which isn't calculated. Correlations that make electrons heavier are left out."], "values": {"plasma_frequency_eV": 3.3, "rms_fermi_velocity_1e5_m_per_s": 4.27, "resistivity_times_mean_free_path_1e-16_ohm_m2": 21.0, "lowest_plasma_frequency_eV": 2.55, "highest_plasma_frequency_eV": 3.61, "resistivity_times_mean_free_path_along_best_axis_1e-16_ohm_m2": 17.7, "resistivity_times_mean_free_path_along_worst_axis_1e-16_ohm_m2": 33.4}, "structure": {"cell": {"a": 3.301, "c": 16.945}, "sites": [["Sc", "1a", 0, 0, 0], ["Sc", "2g", 0, 0, 0.2063], ["Sc", "2g", 0, 0, 0.4128], ["Ni", "1d", 0.5, 0.5, 0.5], ["Al", "2h", 0.5, 0.5, 0.1031], ["Al", "2h", 0.5, 0.5, 0.3093]], "relaxed_in": "r²SCAN", "starting_structure": "a calculated one from the Alexandria database"}, "ground_state": {"method": "r²SCAN", "program": "dft", "energy_above_hull_meV_per_atom": 46, "magnetic_order": "none"}, "notes_on_the_results": {"notes": ["The plasma frequency is 3.61 eV in the ab plane and 2.55 along c, with a root mean square of 3.30. On their own k-mesh, these sums have 0.42 states per eV and atom at the Fermi level.", "The resistivity times λ is 17.7 × 10⁻¹⁶ Ω m² in the ab plane and 33.4 along c, with a harmonic mean of 21.0."]}, "run_times": {"this_property": ["r²SCAN single point with band energies (10 atoms, 288 k-points, bands at 56 k-points): 15 s on 4 vCPUs (AMD EPYC).", "r²SCAN single point with band energies, 9 runs (10 atoms, 288 k-points): from 9 s (bands at 304 k-points) to 19 s (bands at 945 k-points) on 16 vCPUs (AMD EPYC), summing to 2.2 min.", "BoltzTraP2, band interpolation and Boltzmann transport, 5 runs (10 atoms, 9 bands): from 5 s (56 irreducible k-points) to 25 s (1,890 irreducible k-points) on 4 vCPUs, summing to 54 s.", "Together these used 41 vCPU-minutes."]}}